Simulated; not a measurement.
{"formula": "Sr3Ni2Rh7", "space_group": "R-3m", "property": "Bader charges", "method": {"name": "r²SCAN, with Bader's analysis of the density", "program": "our DFT code", "known_error": "In our tests on over 100 crystals, our DFT code's and VASP's mean charges of an element differed by 0.01 e in the median, and by about 0.3 e at most, in perchlorates, where our DFT code's match a calculation with all the electrons."}, "notes": ["Sites are numbered by element in the order of the structure's list, and are given only where an element's atoms differ by 0.05 e or more.", "A Bader charge is not an oxidation state: in a salt it's usually smaller, and in an alloy it also counts how the atoms share the space.", "Our own script averages the atoms' charges, and gives any maximum of the density on a bond between two like atoms of a non-metal or metalloid to those atoms.", "Electrons between the atoms, as in an electride, count as an atom's unless the density has a maximum there.", "The remaining notes are on the crystal's structure and ground state.", "r²SCAN can give a metal moments that are too large, or that the real one lacks, and can choose the wrong order."], "values": {"mean_charges_e": {"Sr": 1.31, "Ni": 0.05, "Rh": -0.58}, "charges_of_unlike_sites_e": {"Sr1": 1.37, "Sr2": 1.29, "Rh1": -0.64, "Rh2": -0.57}, "mean_basin_volumes_Å3": {"Sr": 16.6, "Ni": 12.6, "Rh": 19.5}}, "structure": {"cell": {"a": 5.372, "c": 25.373}, "sites": [["Sr", "3a", 0, 0, 0], ["Sr", "6c", 0, 0, 0.1402], ["Ni", "6c", 0, 0, 0.333], ["Rh", "3b", 0, 0, 0.5], ["Rh", "18h", 0.1654, 0.8346, 0.4108]], "relaxed_in": "r²SCAN", "starting_structure": "a calculated one from the Alexandria database"}, "ground_state": {"method": "r²SCAN", "program": "our DFT code", "energy_above_hull_meV_per_atom": 23, "magnetic_order": "antiferromagnetic"}, "run_times": {"this_property": ["Our DFT code, r²SCAN single point with Bader charges (12 atoms, 500 k-points, spin-polarised): 91 s on 16 vCPUs (AMD EPYC)."]}}